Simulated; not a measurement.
{"formula": "Ca2Zn3GaAl4", "space_group": "P-4m2", "property": "plasma frequency and Fermi velocity", "method": {"name": "r²SCAN", "program": "The DFT code and BoltzTraP2 26.3.1", "known_error": "In our tests on 28 metals, its plasma frequencies missed the measured ones by 13% in the median and were mostly too high, most of all in the magnets Fe and FeSn, at 1.7 and 2.6 times the measured."}, "notes": ["BoltzTraP2 interpolated the bands from 654 irreducible k-points. The sums over the Fermi surface are at 300 K, without spin–orbit coupling. The plasma frequency is Drude's, unscreened. All electrons are taken to have one mean free path λ, which isn't calculated. Correlations that make electrons heavier are left out."], "structure": {"cell": {"a": 4.153, "c": 11.208}, "sites": [["Ca", "2g", 0, 0.5, 0.2522], ["Zn", "1a", 0, 0, 0], ["Zn", "2g", 0, 0.5, 0.6391], ["Ga", "1b", 0.5, 0.5, 0], ["Al", "1c", 0.5, 0.5, 0.5], ["Al", "1d", 0, 0, 0.5], ["Al", "2g", 0, 0.5, 0.8611]], "relaxed_in": "r²SCAN", "starting_structure": "a calculated one from the Alexandria database"}, "values": {"plasma_frequency_eV": 5.26, "rms_fermi_velocity_1e5_m_per_s": 8.13, "resistivity_times_mean_free_path_1e-16_ohm_m2": 15.6, "lowest_plasma_frequency_eV": 3.98, "highest_plasma_frequency_eV": 5.8, "resistivity_times_mean_free_path_along_best_axis_1e-16_ohm_m2": 13.7, "resistivity_times_mean_free_path_along_worst_axis_1e-16_ohm_m2": 21.5}, "ground_state": {"method": "r²SCAN", "program": "dft", "energy_above_hull_meV_per_atom": 49, "magnetic_order": "none"}, "notes_on_the_results": {"notes": ["The plasma frequency is 5.80 eV in the ab plane and 3.98 along c, with a root mean square of 5.26. On their own k-mesh, these sums have 0.31 states per eV and atom at the Fermi level.", "The resistivity times λ is 13.7 × 10⁻¹⁶ Ω m² in the ab plane and 21.5 along c, with a harmonic mean of 15.6."]}, "run_times": {"this_property": ["r²SCAN single point with band energies (10 atoms, 256 k-points, bands at 50 k-points): 12 s on 4 vCPUs (AMD EPYC).", "r²SCAN single point with band energies, 6 runs (10 atoms, 256 k-points): from 11 s (bands at 320 k-points) to 37 s (bands at 654 k-points) on 16 vCPUs, summing to 2.3 min.", "BoltzTraP2, band interpolation and Boltzmann transport, 4 runs (10 atoms): from 8 s (5 bands, 50 irreducible k-points) to 11 s (6 bands, 270 irreducible k-points) on 4 vCPUs (AMD EPYC), summing to 39 s.", "Together these used 40 vCPU-minutes."]}}